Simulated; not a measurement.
{"formula": "RbTl3(SeO4)2", "space_group": "P-3m1", "property": "refractive index and optical absorption", "method": {"name": "r²SCAN by independent particles, moved to HSE06's gap, without excitons, local fields, phonons or spin–orbit coupling", "program": "dft", "known_error": "In our tests on 54 crystals with direct gaps over 1.2 eV, it missed the refractive index measured below the gap by 3% on average, while Abbe numbers were about a quarter too high, and absorption near the edge was often only half the measured."}, "notes": ["The remaining notes are on the crystal's structure and ground state.", "The gap in r²SCAN is typically 20 to 30% too narrow, by our tests.", "With spin–orbit coupling a gap in r²SCAN is usually too narrow, so it needn't be nearer the real one than the gap without."], "caution": "Some of these results are doubtful; see the notes after them.", "structure": {"cell": {"a": 6.117, "c": 8.295}, "sites": [["Rb", "1a", 0, 0, 0], ["Tl", "1b", 0, 0, 0.5], ["Tl", "2d", "1/3", "2/3", 0.199], ["Se", "2d", "1/3", "2/3", 0.6929], ["O", "2d", "1/3", "2/3", 0.4948], ["O", "6i", 0.1869, 0.8131, 0.7616]], "relaxed_in": "r²SCAN", "starting_structure": "a calculated one from the Alexandria database"}, "values": {"refractive_index_at_long_wavelengths": 1.87, "electronic_permittivity": 3.49, "refractive_index_at_589_nm": 1.91, "refractive_index_at_589_nm_by_polarisation": {"across c": 1.9, "along c": 1.93}, "birefringence_at_long_wavelengths": 0.028, "birefringence_at_589_nm": 0.032, "abbe_number": 29, "onset_of_direct_absorption_at_1_per_μm_eV": 4.54, "onset_above_band_gap_eV": 0.03, "onset_of_direct_absorption_at_10_per_μm_eV": 5.22, "direct_absorption_at_589_nm_per_μm": 0, "efficiency_of_an_ideal_solar_cell_0.5_μm_thick_by_direct_absorption_percent": 0.0}, "ground_state": {"method": "r²SCAN", "program": "dft", "energy_above_hull_meV_per_atom": 10, "magnetic_order": "none"}, "notes_on_the_results": {"notes": ["Every transition is moved up by 0.76 eV, which makes the least direct gap 4.54 eV, as in HSE06. The band gap in HSE06 is 4.51 eV, and without phonons nothing is absorbed between the two.", "The transition across r²SCAN's least direct gap, at L, is allowed: its Kane energy 2|p|²/m is 1.31 eV, as a mean over polarisations (1.0 across c and 1.8 along c).", "The polarisations' onsets lie close together: their spread, from where one reaches 1 per μm to where all do, is 0.01 eV.", "Up to 12 eV, the mean ε₂, smoothed by 0.1 eV, has peaks of 5.2 at 7.2 eV, 4.4 at 7.9 eV and 3.5 at 10.1 eV.", "Spin–orbit coupling, which is left out, narrows the least direct gap by 0.16 eV, and may move the onsets by as much.", "The onsets share the error of HSE06's gap. In our tests on crystals other than halides to which it gave 4 to 6 eV, HSE06 missed 14 measured band gaps by 0.4 eV on average, nearly always too narrow, and 28 edges of absorption by as much, either way."]}, "run_times": {"this_property": ["HSE06 single point with band energies (14 atoms, 18 k-points, bands at 2 k-points): 41 s on 16 vCPUs (Intel Xeon).", "r²SCAN single point with independent-particle optics (14 atoms, 100 k-points, 117 bands, k·p interpolation between the k-points): 85 s on 4 vCPUs (Intel Xeon).", "r²SCAN single point with independent-particle optics (14 atoms, 100 k-points, 1 k-point for the optics, 29 empty bands): 20 s on 4 vCPUs (Intel Xeon).", "Together these used 18 vCPU-minutes."]}}